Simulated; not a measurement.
{"formula": "Y2ZrRhPt2Zn3", "space_group": "Amm2", "property": "orbital make-up of the electronic states", "method": {"name": "r²SCAN, with Löwdin's projections of the states", "program": "our DFT code", "known_error": "In our tests on 61 crystals, our DFT code and VASP agreed within 0.05 eV on a centre and 1 point on a share nine times in ten, but another choice of orbitals often changes a share by 10 to 60% of itself, and typically moves a centre by 0.1 eV, or by 0.3 for an early metal's d and 0.7 for a metal's p."}, "notes": ["Our DFT code projects the states on free atoms' orbitals, made orthogonal by Löwdin's method, and our own script averages over energy, so counts and shares are approximate.", "A shell's centre is the mean energy of the middle 80% of its filled states, over all its element's atoms, and its marks are the means around their 10% and 90% points. Its count includes its share of the bonds, so a formally empty shell has one too.", "In our tests against measurement (in arXiv:1505.05245 and arXiv:2007.11150), r²SCAN put the d states of Zn and Cd 1.6 to 3.2 eV too high.", "Energies are from the Fermi level, and states are counted down to −12 eV, or −17 for Y 4d, Zr 4d and Zn 3d. A shell may have gaps between its marks, so its centre is a mean and needn't be a level. Weight in a distant band can pull a mark far out, and the centre too.", "Densities of states are of both spins, and are converged to about 5%, except beside narrow peaks and in dips. Those at the Fermi level are averaged over about 0.1 eV, so beside a steep edge they take in its tail.", "The rest of the states lies in shells that aren't named, such as most elements' outer s, or in no orbital, as between the atoms. Most metals' empty p shells aren't projected on, so their neighbours' counts and shares take in part of that weight.", "The d shell of Y is wide enough to take in part of the neighbours' states, so its weight in the filled states and at the Fermi level can be too high.", "These states are calculated without spin–orbit coupling, which would split Pt 5d."], "values": {"filled_shells": {"Y 4d": {"electrons_per_atom": 2.2, "centre_eV": -2.7, "lower_mark_eV": -5.7, "upper_mark_eV": -0.3}, "Zr 4d": {"electrons_per_atom": 3.0, "centre_eV": -2.79, "lower_mark_eV": -5.4, "upper_mark_eV": -0.3}, "Rh 4d": {"electrons_per_atom": 8.7, "centre_eV": -2.56, "lower_mark_eV": -4.4, "upper_mark_eV": -1.3}, "Pt 5d": {"electrons_per_atom": 9.0, "centre_eV": -3.77, "lower_mark_eV": -4.9, "upper_mark_eV": -2.7}, "Zn 3d": {"electrons_per_atom": 10.0, "centre_eV": -7.32, "lower_mark_eV": -7.5, "upper_mark_eV": -7.0}}, "states_at_the_fermi_level_per_eV_per_atom": 0.61, "mean_states_per_eV_per_atom_in_ranges_from_the_fermi_level": {"−1.5 to 0 eV": 0.45, "−0.3 to 0 eV": 0.55, "0 to 0.3 eV": 0.65, "0 to 1.5 eV": 0.63}, "shares_at_the_fermi_level_percent": {"Y 4d": 29, "Zr 4d": 22, "Rh 4d": 7, "Pt 5d": 6, "the rest": 36}, "states_at_the_fermi_level_per_eV_per_atom_of_its_element": {"Y 4d": 0.79, "Zr 4d": 1.18, "Rh 4d": 0.39, "Pt 5d": 0.16, "Zn 3d": 0.008}}, "structure": {"cell": {"a": 3.839, "b": 12.191, "c": 7.176}, "sites": [["Y", "4d", 0, 0.2076, 0], ["Zr", "2a", 0, 0, 0.4216], ["Rh", "2a", 0, 0, 0.7858], ["Pt", "4e", 0.5, 0.1515, 0.302], ["Zn", "2b", 0.5, 0, 0.036], ["Zn", "4e", 0.5, 0.1271, 0.6817]], "relaxed_in": "r²SCAN", "starting_structure": "a calculated one from the Open Quantum Materials Database"}, "ground_state": {"method": "r²SCAN", "program": "our DFT code", "energy_above_hull_meV_per_atom": 59, "magnetic_order": "none"}, "notes_on_the_results": {"notes": ["Within 1.5 eV of the Fermi level the density of states, per eV and atom and averaged over about 0.1 eV, is highest (0.82) at +0.80 eV. It stays above half of that from −0.78 to +1.48 eV. Within 1.5 eV of the Fermi level it is lowest (0.29) at −0.90 eV."]}, "run_times": {"this_property": ["Our DFT code, r²SCAN single point with density of states (9 atoms, 324 k-points, 2,057-point k-mesh for the density of states): 48 s on 16 vCPUs (AMD EPYC)."]}}